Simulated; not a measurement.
{"formula": "Mg2Ru2Sn", "space_group": "P4/mbm", "property": "Mössbauer parameters", "of": {"nucleus": "99Ru"}, "method": {"name": "r²SCAN", "program": "dft", "known_error": "In our tests its isomer shifts missed 11 measured ones by 0.06 mm/s on average, of a range of 1.9."}, "notes": ["The parameters are for atoms at rest. Velocities are for the γ ray of 89.4 keV. The coupling is eQVzz, for the excited level's tabulated quadrupole moment Q of +231 mb (Stone, IAEA, INDC(NDS)-0833, 2021).", "The hyperfine field rests on the calculated magnetic order, leaves out its orbital and dipolar parts, which can be as large, and isn't given as a value. In our tests on two oxides, with parallel spins, it was 0.9 and 2.9 times the measured one.", "The isomer shift is against Ru metal, from the density at the nucleus by a straight line that is fitted to the measured shifts of 11 sites. Four of those are complex ions, which we calculated in salts of our own choice. We haven't compared this nucleus's calculated couplings with measured ones.", "Spin–orbit coupling is left out, which can move the gradients at and beside Sn. In our tests it moved some heavy elements' by next to nothing, and Bi's in Bi₂Se₃ by over half.", "The gradients are those of the magnetic state, whose order, uneven filling of the orbitals or slight distortion can give a site a gradient or an asymmetry that the structure's symmetry forbids.", "The remaining notes are on the crystal's structure and ground state.", "The magnetic orders were compared without spin–orbit coupling, which is strong on Ru, and can change which is lowest."], "caution": "The crystal's structure or ground state is in some doubt; see the notes after the results.", "structure": {"cell": {"a": 6.583, "c": 4.216}, "sites": [["Mg", "4g", 0.1645, 0.6645, 0], ["Ru", "4h", 0.3694, 0.8694, 0.5], ["Sn", "2b", 0, 0, 0.5]], "relaxed_in": "r²SCAN", "starting_structure": "a calculated one from the Alexandria database"}, "values": {"sites": {"Ru": {"isomer_shift_mm_per_s": -0.35, "quadrupole_coupling_mm_per_s": 0.59, "Vzz_1e21_V_per_m2": 7.59, "asymmetry": 0.17, "Vzz_axis": "at right angles to c (towards a neighbouring Ru)", "contact_hyperfine_field_T": null}}}, "ground_state": {"method": "r²SCAN", "program": "dft", "energy_above_hull_meV_per_atom": 86, "magnetic_order": "ferromagnetic", "kind_of_order_is_decided_in_this_method": false}, "notes_on_the_results": {"notes": ["At Ru the calculation gives a contact hyperfine field of +0.7 T, counted as positive along the crystal's net spin moment.", "By Löwdin's projections, Ru's d orbitals hold 7.81 electrons, and dxy + dx²−y² − (dxz + dyz)/2 − dz² is +0.36, with z along the axis of Vzz. These counts move charge from anions to cations, so they compare only between sites with like neighbours, and to about 0.03 electron. A positive imbalance makes Vzz more positive, but uneven p orbitals, which aren't counted, often outweigh it.", "The remaining notes are on the crystal's structure and ground state.", "The magnetic order is undecided, since the lowest states are too close to rank with confidence. DFT often gives a metal weak moments that the real one lacks, so this one's may not be real."]}, "run_times": {"this_property": ["r²SCAN single point with electric field gradients, 2 runs (10 atoms, spin-polarised): 32 s (2,106 k-points) and 41 s (980 k-points) on 16 vCPUs.", "r²SCAN single point (10 atoms, 512 k-points, spin-polarised): 28 s on 16 vCPUs (Intel Xeon).", "Together these used 27 vCPU-minutes."]}}